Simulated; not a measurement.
{"material": "amorphous SiO₂/largely crystalline HfO₂ with an oxide layer of 75% Tl and 25% Al", "family": "dipole layers between amorphous silica and largely crystalline hafnia", "design": {"dopant": "Al", "codopant": "Tl", "share": 75}, "added_cations_1e14_per_cm2": {"Al": 1.81, "Tl": 5.44}, "method": "Learned potentials made this structure. NEP89 quenched the two films, and PET-MAD relaxed them, and then, with every mass set to 25 u, melted the middle of the stack at 5000 K, held it at 3200 K for 4.5 ps, cooled it to 1400 K in 9 ps and then to 100 K, and relaxed it. r²SCAN at 500 eV (PAW, Γ point, dipole correction) then relaxed it for up to 12 steps, towards 0.12 eV/Å. Atoms tagged 0 stayed where the potentials put them, and those tagged 2 moved as one body. The undoped stacks' and crystalline oxides' values were calculated beforehand in the DFT code, with the same PAW files. A threshold shift is the vacuum step of a blank, which is the same stack with a layer of HfO₂, less this stack's.", "check_against_measurements": "This method missed its check: for six elements, differences between mean shifts were 0.32 V off, where 0.25 was allowed and predicting no change gives 0.44. That supports a large change's direction, and not its size. The other quantities are unchecked. Measured with Al alone, in other stacks: +40 mV for each 10¹⁴/cm² (Suarez-Segovia et al., IEEE Electron Device Letters), and +0.12 V for 0.56 nm of its oxide (Zheng et al., IEEE Transactions on Electron Devices, 2022). No measured shift was compared for Tl.", "limits": "There is no silicon channel, gate metal or fixed charge, and the layer was put at the interface by hand. The potentials have no explicit long-range electrostatics. PET-MAD's energies favour large dipoles more than r²SCAN's do, so it probably exaggerates differences between layers. The slab's free faces can set its gap. The melt's height is fixed by an assumed volume for each oxide, which the added thickness mostly repeats.", "note": "This is one small glass. Its step scatters from glass to glass by 0.6 to 1.2 V, depending on the layer, so only the mean of many is a prediction. A state's shares are as the DFT code divides it among the atoms, and another division would give other shares.", "zero_of_the_shifts": "The blank only adds HfO₂ to HfO₂, which should shift nothing, yet its vacuum step lies 0.26 ± 0.05 V from that of the stack with no layer, for an unknown cause. So the zero of these shifts is unsure by about that much, and those from the blank were mostly more negative than the measured ones.", "threshold_shift_of_all_cells_V": {"mean": -1.077, "standard_error": 0.091, "cells": 123, "mean_from_the_stack_with_no_layer": -0.815}, "r2SCAN": {"vacuum_step_hafnia_less_silica_eV": -1.534, "slab_gap_eV": 3.338, "highest_filled_state_shares": {"O": 0.58, "Si": 0.04, "Hf": 0.0, "Al": 0.0, "Tl": 0.38}, "lowest_empty_state_shares": {"O": 0.37, "Si": 0.01, "Hf": 0.15, "Al": 0.01, "Tl": 0.46}, "threshold_shift_V": 0.244, "largest_force_left_eV_per_angstrom": 0.119, "dopants": {"Al": {"effective_coordination_number": 3.93, "oxygen_bond_angstrom": 1.776, "share_of_its_oxygens_on_Si": 0.25, "share_of_its_oxygens_on_Hf": 0.75}, "Tl": {"effective_coordination_number": 2.83, "oxygen_bond_angstrom": 2.544, "share_of_its_oxygens_on_Si": 0.46, "share_of_its_oxygens_on_Hf": 0.54}}, "Si_O_Si_bridges": 45, "oxygens_on_one_Si": 6, "O_O_bonds": 0}, "structure_from_the_learned_potentials": {"cell_angstrom": [10.5, 10.5, 29.0], "elements": "O Si O Si O O O Si Si Si Si O O O O O O O Si O O O O O O O O Si Si O O O Si Si Si Si O O O O O Si O Si Si O O Si O O O Si Si Si O O Si O O O O O O O O O O Si Si O O Si O O O Hf Hf O O O O Hf Hf O O Hf O O O Hf Hf O Hf O O O O O O Hf Hf Hf O Hf Hf O O O O O O O O O Hf Hf Hf O O O O Hf Hf O O O Hf O O Hf O Hf Hf O Hf O O O O Hf O O O O Al O O Tl O Tl Tl O O Tl O Tl Tl Al", "tags": "00011100100010000111001100100010110000110000111000011111110011111011111012211122112222122111112111222211121111111112222122222211112121212212222211111111111111", "positions_angstrom": [[5.39, 8.342, 5.779], [2.246, 3.444, 5.863], [2.34, 6.485, 7.847], [3.618, 8.978, 10.91], [9.194, 5.181, 10.637], [5.889, 0.207, 12.993], [1.194, 2.421, 5.146], [0.856, 8.887, 6.362], [7.943, 4.337, 9.97], [4.861, 2.137, 6.478], [2.404, 6.354, 6.218], [0.125, 1.775, 7.471], [9.468, 9.538, 10.44], [1.341, 10.381, 5.924], [5.27, 7.155, 8.095], [6.27, 3.005, 6.49], [5.158, 4.375, 8.338], [3.327, 3.618, 10.08], [1.734, 0.945, 11.072], [6.843, 8.398, 13.362], [3.773, 2.955, 5.571], [7.704, 4.504, 8.374], [8.666, 0.244, 12.819], [3.528, 4.317, 12.702], [3.962, 6.274, 5.85], [1.108, 8.76, 7.959], [2.531, 8.017, 10.116], [6.443, 4.4, 7.342], [5.823, 9.786, 6.393], [7.312, 9.922, 5.804], [7.26, 0.328, 10.167], [1.628, 7.661, 5.623], [8.357, 8.048, 13.974], [7.043, 1.87, 10.61], [0.986, 2.712, 8.451], [5.941, 8.342, 8.95], [6.418, 5.698, 6.35], [5.719, 9.681, 8.022], [3.021, 10.479, 10.819], [9.507, 8.352, 12.805], [4.353, 1.982, 8.029], [0.433, 1.247, 5.967], [5.031, 0.62, 5.92], [8.786, 10.09, 6.357], [9.711, 9.788, 12.028], [5.053, 8.679, 10.234], [4.111, 8.761, 12.488], [1.553, 7.498, 8.861], [9.752, 8.802, 6.094], [9.444, 0.815, 5.505], [1.853, 4.984, 5.528], [2.602, 3.716, 11.567], [0.228, 5.116, 10.154], [5.421, 9.225, 13.41], [0.657, 0.057, 11.944], [2.093, 2.226, 12.003], [7.291, 1.001, 13.302], [5.584, 2.334, 10.156], [0.121, 3.906, 9.098], [8.699, 10.322, 7.972], [7.51, 8.31, 9.291], [6.788, 4.683, 10.981], [8.146, 6.466, 14.332], [0.429, 6.6, 9.55], [1.352, 1.631, 9.639], [2.088, 3.343, 7.462], [1.297, 4.721, 11.304], [8.252, 9.782, 9.429], [4.575, 3.102, 9.183], [8.275, 2.723, 10.009], [7.126, 2.174, 12.198], [5.295, 6.881, 6.493], [7.368, 1.605, 14.762], [7.675, 0.541, 23.85], [7.346, 9.291, 22.037], [4.422, 5.823, 19.756], [7.484, 0.851, 18.51], [8.711, 7.612, 20.044], [10.115, 0.546, 23.799], [4.818, 9.298, 21.841], [0.732, 7.588, 20.139], [1.973, 4.07, 18.6], [0.984, 4.041, 22.326], [2.424, 4.04, 23.852], [4.865, 7.546, 23.799], [8.82, 5.791, 23.426], [8.259, 5.583, 18.694], [7.674, 4.041, 23.854], [2.097, 2.291, 22.038], [10.14, 2.116, 19.711], [7.146, 7.441, 18.648], [3.289, 4.041, 20.148], [6.935, 4.118, 18.206], [6.028, 0.505, 20.104], [2.425, 0.54, 23.852], [8.397, 2.756, 18.794], [7.089, 4.408, 16.226], [8.758, 0.55, 20.001], [7.347, 2.292, 22.039], [3.569, 5.79, 23.427], [3.57, 9.29, 23.426], [6.234, 4.043, 22.327], [4.902, 9.265, 14.932], [9.909, 5.952, 19.764], [9.847, 9.31, 19.74], [2.097, 9.291, 22.037], [3.354, 7.753, 19.666], [5.89, 7.525, 20.25], [5.152, 6.304, 15.15], [0.734, 2.524, 18.112], [0.464, 4.072, 20.186], [5.884, 4.039, 20.08], [5.989, 2.216, 18.055], [3.423, 2.855, 17.932], [4.513, 2.312, 19.57], [0.983, 0.541, 22.326], [8.82, 2.292, 23.427], [10.115, 4.046, 23.796], [10.069, 2.298, 21.842], [8.955, 0.688, 17.065], [7.675, 7.541, 23.851], [0.984, 7.541, 22.324], [8.82, 9.291, 23.426], [2.424, 7.54, 23.85], [10.068, 9.3, 21.84], [10.068, 5.8, 21.84], [4.573, 9.41, 19.765], [0.178, 8.881, 17.829], [0.604, 5.794, 18.154], [4.889, 7.932, 16.332], [2.097, 5.79, 22.037], [1.867, 7.441, 18.269], [6.234, 7.541, 22.326], [3.513, 0.523, 19.412], [6.234, 0.541, 22.325], [5.707, 5.865, 18.244], [7.347, 5.79, 22.04], [10.116, 7.546, 23.797], [2.955, 8.099, 16.775], [3.57, 2.29, 23.428], [4.819, 2.297, 21.843], [4.864, 4.045, 23.799], [4.865, 0.543, 23.798], [4.818, 5.8, 21.842], [9.246, 9.466, 16.827], [3.066, 5.743, 18.183], [0.721, 0.433, 20.178], [9.594, 2.422, 15.592], [6.975, 7.382, 16.617], [2.275, 0.75, 17.107], [8.594, 4.312, 13.032], [8.142, 9.249, 18.269], [8.882, 8.885, 15.255], [5.057, 6.009, 11.643], [5.505, 8.948, 18.059], [5.203, 2.678, 15.268], [2.761, 5.71, 14.475], [6.883, 6.002, 15.511]]}, "structure_after_r2SCAN": {"cell_angstrom": [10.5, 10.5, 29.0], "elements": "O Si O Si O O O Si Si Si Si O O O O O O O Si O O O O O O O O Si Si O O O Si Si Si Si O O O O O Si O Si Si O O Si O O O Si Si Si O O Si O O O O O O O O O O Si Si O O Si O O O Hf Hf O O O O Hf Hf O O Hf O O O Hf Hf O Hf O O O O O O Hf Hf Hf O Hf Hf O O O O O O O O O Hf Hf Hf O O O O Hf Hf O O O Hf O O Hf O Hf Hf O Hf O O O O Hf O O O O Al O O Tl O Tl Tl O O Tl O Tl Tl Al", "tags": "00011100100010000111001100100010110000110000111000011111110011111011111012211122112222122111112111222211121111111112222122222211112121212212222211111111111111", "positions_angstrom": [[5.39, 8.342, 5.779], [2.246, 3.444, 5.863], [2.34, 6.485, 7.847], [3.592, 8.967, 10.888], [9.194, 5.179, 10.646], [5.811, 0.123, 12.967], [1.194, 2.421, 5.146], [0.856, 8.887, 6.362], [7.933, 4.351, 9.977], [4.861, 2.137, 6.478], [2.404, 6.354, 6.218], [0.125, 1.775, 7.471], [9.453, 9.489, 10.431], [1.341, 10.381, 5.924], [5.27, 7.155, 8.095], [6.27, 3.005, 6.49], [5.158, 4.375, 8.338], [3.308, 3.572, 10.075], [1.676, 0.897, 11.063], [6.69, 8.282, 13.296], [3.773, 2.955, 5.571], [7.704, 4.504, 8.374], [8.604, 0.163, 12.804], [3.498, 4.21, 12.718], [3.962, 6.274, 5.85], [1.108, 8.76, 7.959], [2.521, 7.998, 10.106], [6.443, 4.4, 7.342], [5.823, 9.786, 6.393], [7.312, 9.922, 5.804], [7.266, 0.33, 10.163], [1.628, 7.661, 5.623], [8.184, 7.899, 13.911], [7.042, 1.867, 10.618], [0.986, 2.712, 8.451], [5.941, 8.342, 8.95], [6.418, 5.698, 6.35], [5.719, 9.681, 8.022], [2.983, 10.461, 10.791], [9.363, 8.254, 12.773], [4.353, 1.982, 8.029], [0.433, 1.247, 5.967], [5.031, 0.62, 5.92], [8.786, 10.09, 6.357], [9.656, 9.702, 12.027], [5.044, 8.671, 10.236], [4.008, 8.726, 12.47], [1.553, 7.498, 8.861], [9.752, 8.802, 6.094], [9.444, 0.815, 5.505], [1.853, 4.984, 5.528], [2.577, 3.66, 11.557], [0.225, 5.112, 10.155], [5.305, 9.155, 13.397], [0.613, -0.023, 11.946], [2.03, 2.178, 11.997], [7.22, 0.901, 13.281], [5.596, 2.348, 10.15], [0.121, 3.906, 9.098], [8.699, 10.322, 7.972], [7.505, 8.308, 9.279], [6.774, 4.708, 10.975], [7.936, 6.31, 14.265], [0.43, 6.592, 9.549], [1.314, 1.61, 9.637], [2.088, 3.343, 7.462], [1.289, 4.685, 11.3], [8.245, 9.777, 9.42], [4.574, 3.101, 9.18], [8.275, 2.739, 10.053], [7.088, 2.118, 12.22], [5.295, 6.881, 6.493], [7.244, 1.43, 14.772], [7.258, 0.266, 23.803], [6.929, 9.016, 21.99], [4.065, 5.555, 19.694], [7.121, 0.582, 18.473], [8.348, 7.35, 19.992], [9.698, 0.271, 23.752], [4.401, 9.023, 21.793], [0.366, 7.313, 20.087], [1.605, 3.808, 18.561], [0.567, 3.766, 22.278], [2.006, 3.765, 23.805], [4.448, 7.271, 23.752], [8.403, 5.517, 23.378], [7.89, 5.302, 18.685], [7.257, 3.766, 23.807], [1.68, 2.016, 21.991], [9.748, 1.848, 19.668], [6.802, 7.178, 18.618], [2.901, 3.756, 20.107], [6.574, 3.866, 18.136], [5.644, 0.244, 20.058], [2.007, 0.266, 23.804], [8.015, 2.495, 18.762], [6.806, 4.217, 16.17], [8.365, 0.276, 19.978], [6.93, 2.018, 21.991], [3.152, 5.516, 23.38], [3.153, 9.015, 23.378], [5.817, 3.768, 22.28], [4.782, 9.166, 14.926], [9.553, 5.689, 19.714], [9.487, 9.052, 19.697], [1.679, 9.016, 21.99], [2.983, 7.51, 19.59], [5.509, 7.248, 20.198], [4.932, 6.146, 15.039], [0.381, 2.241, 18.09], [0.078, 3.805, 20.139], [5.492, 3.784, 20.005], [5.629, 1.954, 17.98], [3.066, 2.607, 17.868], [4.136, 2.046, 19.496], [0.566, 0.267, 22.279], [8.403, 2.017, 23.38], [9.698, 3.772, 23.749], [9.652, 2.024, 21.794], [8.668, 0.465, 17.091], [7.258, 7.266, 23.804], [0.567, 7.267, 22.276], [8.403, 9.016, 23.379], [2.007, 7.265, 23.803], [9.651, 9.026, 21.793], [9.651, 5.525, 21.793], [4.208, 9.15, 19.709], [-0.14, 8.624, 17.792], [0.242, 5.54, 18.1], [4.619, 7.746, 16.25], [1.68, 5.515, 21.99], [1.528, 7.181, 18.187], [5.817, 7.267, 22.279], [3.14, 0.255, 19.354], [5.816, 0.266, 22.278], [5.347, 5.615, 18.173], [6.93, 5.516, 21.992], [9.698, 7.272, 23.749], [2.678, 7.783, 16.692], [3.152, 2.016, 23.38], [4.402, 2.022, 21.796], [4.447, 3.771, 23.751], [4.448, 0.268, 23.751], [4.401, 5.525, 21.795], [8.945, 9.248, 16.809], [2.71, 5.468, 18.153], [0.33, 0.163, 20.132], [9.322, 2.348, 15.77], [6.703, 7.147, 16.583], [1.927, 0.485, 17.031], [8.69, 4.212, 13.014], [7.806, 8.993, 18.214], [8.656, 8.71, 15.216], [5.028, 5.959, 11.798], [5.183, 8.692, 18.02], [5.041, 2.368, 15.183], [2.712, 4.953, 14.836], [6.653, 5.816, 15.438]]}, "run_times": ["melt and quench of 2 cells with the learned potential PET-MAD, 64 runs (158 atoms): 2,006 to 5,754 s each on 4 vCPUs (AMD EPYC, Intel Xeon).", "r²SCAN relaxation, 123 runs (158 atoms): 98 to 1,261 s each on 16 vCPUs (AMD EPYC, Intel Xeon).", "HSE06 single point, 4 runs (158 atoms): 378 to 661 s each on 16 vCPUs (AMD EPYC, Intel Xeon)."]}